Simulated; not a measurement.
{"formula": "HgH2SeBr2", "space_group": "Cmc2_1", "property": "refractive index and optical absorption", "method": {"name": "r²SCAN+rVV10 by independent particles, moved to HSE06's gap, without excitons, local fields, phonons or spin–orbit coupling", "program": "dft", "known_error": "In our tests on 54 crystals with direct gaps over 1.2 eV, it missed the refractive index measured below the gap by 3% on average, while Abbe numbers were about a quarter too high, and absorption near the edge was often only half the measured."}, "notes": ["Local fields would lower the index and the absorption most for light polarised perpendicular to its chains. If p, d or f levels of Hg form a band edge, spin–orbit coupling mixes them, which can shrink the spread between polarisations.", "The onsets share the error of HSE06's gap. In our tests on 150 semiconductors to which it gave 1 to 4 eV, HSE06 missed the measured gap by 0.3 eV on average, and was up to about 1 eV too narrow in ionic ones.", "The remaining notes are on the crystal's structure and ground state.", "The gap in r²SCAN+rVV10 is typically 20 to 30% too narrow, by our tests."], "caution": "Some of these results are doubtful; see the notes after them.", "structure": {"cell": {"a": 10.86, "b": 7.44, "c": 6.611}, "sites": [["Hg", "4a", 0, 0.1252, 0], ["H", "8b", 0.097, 0.3052, 0.398], ["Se", "4a", 0, 0.3892, 0.2708], ["Br", "8b", 0.1686, 0.1223, 0.6934]], "relaxed_in": "r²SCAN+rVV10", "starting_structure": "a calculated one from the Alexandria database"}, "values": {"refractive_index_at_long_wavelengths": 2.15, "electronic_permittivity": 4.62, "refractive_index_at_589_nm": 2.26, "refractive_index_at_589_nm_by_polarisation": {"along a": 2.22, "along b": 2.2, "along c": 2.36}, "birefringence_at_long_wavelengths": 0.147, "birefringence_at_589_nm": 0.157, "abbe_number": 12, "onset_of_direct_absorption_at_1_per_μm_eV": 3.15, "onset_above_band_gap_eV": 0.25, "onset_of_direct_absorption_at_10_per_μm_eV": 3.66, "direct_absorption_at_589_nm_per_μm": 0, "efficiency_of_an_ideal_solar_cell_0.5_μm_thick_by_direct_absorption_percent": 2.8}, "ground_state": {"method": "r²SCAN+rVV10", "program": "dft", "energy_above_hull_meV_per_atom": 28, "magnetic_order": "none"}, "notes_on_the_results": {"notes": ["Every transition is moved up by 0.69 eV, which makes the least direct gap 3.10 eV, as in HSE06. The band gap in HSE06 is 2.90 eV, and without phonons nothing is absorbed between the two.", "The transition across r²SCAN+rVV10's least direct gap, at Γ, is allowed: its Kane energy 2|p|²/m is 1.86 eV, as a mean over polarisations (0.00 along a, 5.6 along b and 0.00 along c).", "Some polarisation reaches 1 per μm at 3.11 eV, and at 3.30 eV all of them do, a spread of 0.19 eV. By axis, it is first reached at 3.19 eV along a, 3.11 eV along b and 3.30 eV along c.", "Up to 10 eV, the mean ε₂, smoothed by 0.1 eV, has 5 peaks, of which the lowest in energy and the most prominent are 5.7 at 4.3 eV, 5.3 at 5.7 eV, 4.8 at 8.3 eV and 4.6 at 9.4 eV.", "Sunlight (AM1.5G) offers 2.5 mA/cm² above the band gap of 2.90 eV, of which a film 500 nm thick on a mirror, with no reflection at its front, absorbs 1.2 by direct transitions. With only the radiative loss of a perfect absorber with that gap, a film's efficiency would be 2.8%.", "Spin–orbit coupling, which is left out, narrows the least direct gap by 0.12 eV, and may move the onsets by as much.", "The remaining notes are on the crystal's structure and ground state.", "The crystal's relaxation moved far from the starting structure."]}, "run_times": {"this_property": ["HSE06 single point with band energies (12 atoms, 48 k-points, bands at 5 k-points): 64 s on 16 vCPUs (Intel Xeon).", "r²SCAN+rVV10 single point with independent-particle optics (12 atoms, 72 k-points, 36-point k-mesh for the optics, 103 bands, k·p interpolation between the k-points): 64 s on 4 vCPUs (Intel Xeon).", "r²SCAN+rVV10 single point with independent-particle optics (12 atoms, 72 k-points, 1 k-point for the optics, 21 empty bands): 36 s on 4 vCPUs (Intel Xeon).", "Together these used 24 vCPU-minutes."]}}